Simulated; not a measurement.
{"formula": "Sr2BN2I", "space_group": "P2_1/m", "property": "elastic stiffness", "method": {"name": "r²SCAN, from the stresses under strains of about 1% with the atoms relaxed, at 0 K", "program": "dft", "known_error": "In our tests of r²SCAN on semiconductors and insulators without moments, the bulk modulus was typically 6% from the measured one (167 crystals), and the shear modulus 4%, mostly too high (57)."}, "notes": ["The constants are the independent ones, in Voigt's notation, with x along a and y in the plane of a and b.", "The first three moduli are a polycrystal's, as Hill's means of Reuss's and Voigt's bounds, and they give the sound speeds and the Debye temperature. The hydrostatic bulk modulus is a single crystal's, in the limit of zero pressure. The minimum conductivity is Cahill's estimate of what vibrations alone would carry in the same solid fully disordered, at high temperature, and isn't the crystal's.", "An elastically stable crystal can still have unstable vibrations.", "The values leave out spin–orbit coupling.", "The remaining notes are on the crystal's structure and ground state.", "The gap in r²SCAN is typically 20 to 30% too narrow, by our tests."], "structure": {"cell": {"a": 10.323, "b": 4.225, "c": 13.294, "beta": 91.24}, "sites": [["Sr", "2e", 0.0756, 0.25, 0.4038], ["Sr", "2e", 0.1944, 0.25, 0.8842], ["Sr", "2e", 0.6044, 0.25, 0.3259], ["Sr", "2e", 0.6483, 0.25, 0.8699], ["B", "2e", 0.1613, 0.25, 0.6474], ["B", "2e", 0.5836, 0.25, 0.1043], ["N", "2e", 0.053, 0.25, 0.5904], ["N", "2e", 0.2694, 0.25, 0.7056], ["N", "2e", 0.4776, 0.25, 0.1606], ["N", "2e", 0.6955, 0.25, 0.0549], ["I", "2e", 0.0792, 0.25, 0.1419], ["I", "2e", 0.6529, 0.25, 0.5966]], "relaxed_in": "r²SCAN", "starting_structure": "a measured one from the Crystallography Open Database"}, "values": {"bulk_modulus_GPa": 36.8, "shear_modulus_GPa": 15.2, "young_modulus_GPa": 40.0, "poisson_ratio": 0.32, "elastically_stable": true, "elastic_constants_GPa": {"C11": 54.7, "C12": 32.1, "C13": 25.5, "C22": 76.0, "C23": 21.2, "C33": 52.6, "C44": 11.1, "C55": 16.0, "C66": 16.4, "C15": 4.6, "C25": 4.4, "C35": 3.0, "C46": -1.2}, "density_g_per_cm3": 3.91, "hydrostatic_bulk_modulus_GPa": 35.8, "bulk_modulus_bounds_GPa": [35.8, 37.9], "shear_modulus_bounds_GPa": [14.7, 15.7], "universal_anisotropy_index": 0.4, "bulk_over_shear_modulus": 2.43, "young_moduli_along_x_y_z_GPa": [35.0, 56.0, 40.0], "linear_compressibilities_along_x_y_z_per_TPa": [9.53, 6.08, 12.3], "longitudinal_sound_speed_km_per_s": 3.82, "transverse_sound_speed_km_per_s": 1.97, "mean_sound_speed_km_per_s": 2.21, "debye_temperature_K": 227, "minimum_lattice_thermal_conductivity_W_per_m_K": 0.52}, "measured": ["Measured on Sr2(BN2)I (monoclinic): density 3.936 g/cm³ (calculated from X-ray cell)."], "ground_state": {"method": "r²SCAN", "program": "dft", "energy_above_hull_meV_per_atom": 0, "magnetic_order": "none"}, "run_times": {"this_property": ["r²SCAN relaxation in a fixed cell for the elastic constants, 9 runs (24 atoms, 36 k-points): from 30 s (3 steps) to 3.5 min (6 steps) on 4 vCPUs, summing to 11 min."]}}